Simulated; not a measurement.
{"formula": "RbCoCrTe3", "space_group": "P2_1/m", "property": "orbital make-up of the electronic states", "method": {"name": "r²SCAN+rVV10, with Löwdin's projections of the states", "program": "our DFT code", "known_error": "In our tests on 61 crystals, our DFT code and VASP agreed within 0.05 eV on a centre and 1 point on a share nine times in ten, but another choice of orbitals often changes a share by 10 to 60% of itself, and typically moves a centre by 0.1 eV, or by 0.3 for an early metal's d and 0.7 for a metal's p."}, "notes": ["Our DFT code projects the states on free atoms' orbitals, made orthogonal by Löwdin's method, and our own script averages over energy, so counts and shares are approximate.", "A shell's centre is the mean energy of the middle 80% of its filled states, over all its element's atoms, and its marks are the means around their 10% and 90% points. Its count includes its share of the bonds, so a formally empty shell has one too.", "Energies are from the Fermi level, and states are counted down to −12 eV, or −17 for Rb 4p, Cr 3d, Te 5s and Te 5p. A shell may have gaps between its marks, so its centre is a mean and needn't be a level. Weight in a distant band can pull a mark far out, and the centre too.", "Densities of states are of both spins, and are converged to about 5%, except beside narrow peaks and in dips. Those at the Fermi level are averaged over about 0.1 eV, so beside a steep edge they take in its tail.", "The empty d shell of Rb isn't projected on, though those of Ca, Sr and Ba are. So the other atoms' figures take in part of that weight, and can read up to about a fifth higher than they would beside one of those three.", "The rest of the states lies in shells that aren't named, such as most elements' outer s, or in no orbital, as between the atoms. Most metals' empty p shells aren't projected on, so their neighbours' counts and shares take in part of that weight.", "These states are calculated without spin–orbit coupling, which would split Rb 4p and Te 5p.", "The remaining notes are on the crystal's structure and ground state.", "r²SCAN+rVV10 can give a metal moments that are too large, or that the real one lacks, and can choose the wrong order.", "r²SCAN puts the magnetic metals Cr, Fe and Co too low in energy beside many of their compounds, so this crystal's energy above the hull may be too high."], "caution": "The crystal's structure or ground state is in some doubt; see the notes after the results.", "values": {"filled_shells": {"Rb 4p": {"electrons_per_atom": 6.0, "centre_eV": -11.81, "lower_mark_eV": -12.2, "upper_mark_eV": -11.3}, "Co 3d": {"electrons_per_atom": 7.7, "centre_eV": -2.75, "lower_mark_eV": -4.5, "upper_mark_eV": -0.8}, "Cr 3d": {"electrons_per_atom": 4.9, "centre_eV": -2.08, "lower_mark_eV": -4.0, "upper_mark_eV": -1.1}, "Te 5s": {"electrons_per_atom": 1.8, "centre_eV": -11.13, "lower_mark_eV": -12.2, "upper_mark_eV": -8.6}, "Te 5p": {"electrons_per_atom": 4.6, "centre_eV": -2.68, "lower_mark_eV": -4.7, "upper_mark_eV": -0.8}}, "states_at_the_fermi_level_per_eV_per_atom": 0.27, "mean_states_per_eV_per_atom_in_ranges_from_the_fermi_level": {"−1.5 to 0 eV": 0.74, "−0.3 to 0 eV": 0.38, "0 to 0.3 eV": 0.29, "0 to 1.5 eV": 0.4}, "shares_at_the_fermi_level_percent": {"Co 3d": 47, "Te 5p": 44, "Cr 3d": 4, "the rest": 4}, "states_at_the_fermi_level_per_eV_per_atom_of_its_element": {"Co 3d": 0.78, "Cr 3d": 0.074, "Te 5s": 0.003, "Te 5p": 0.24}}, "structure": {"cell": {"a": 9.527, "b": 3.979, "c": 10.66, "beta": 119.49}, "sites": [["Rb", "2e", 0.0249, 0.25, 0.2446], ["Co", "2e", 0.5073, 0.25, 0.5784], ["Cr", "2e", 0.481, 0.25, 0.1553], ["Te", "2e", 0.3311, 0.25, 0.8607], ["Te", "2e", 0.6823, 0.25, 0.4503], ["Te", "2e", 0.7217, 0.25, 0.8494]], "relaxed_in": "r²SCAN+rVV10", "starting_structure": "a calculated one from the Open Quantum Materials Database"}, "ground_state": {"method": "r²SCAN+rVV10", "program": "our DFT code", "energy_above_hull_meV_per_atom": 40, "magnetic_order": "ferrimagnetic", "kind_of_order_is_decided_in_this_method": false}, "notes_on_the_results": {"notes": ["Within 1.5 eV of the Fermi level the density of states, per eV and atom and averaged over about 0.1 eV, is highest (1.43) at the lower end of that range. Within 1.5 eV of the Fermi level it is lowest (0.15) at +0.45 eV.", "The remaining notes are on the crystal's structure and ground state.", "The magnetic order is undecided, since the lowest states are too close to rank with confidence."]}, "run_times": {"this_property": ["Our DFT code, r²SCAN+rVV10 single point with density of states (12 atoms, 144 k-points, 952-point k-mesh for the density of states, spin-polarised): 8.8 min on 16 vCPUs (Intel Xeon)."]}}